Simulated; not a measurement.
{"formula": "C18H16N2O6", "space_group": "P-1", "property": "spin–orbit splittings at the band edges", "method": {"name": "r²SCAN with spin–orbit coupling", "program": "dft", "known_error": "In our tests on 11 semiconductors with no atom heavier than tellurium, r²SCAN's split-off energies were typically 5% under the measured ones (in Carrier and Wei, arXiv:cond-mat/0403409), while its gaps are usually too narrow, and its spin splittings have had only one test against measurement (Sakano et al., arXiv:1205.3005)."}, "notes": ["The bands, and so the gap, were made self-consistent with spin–orbit coupling, with no atom moved.", "The crystal has an inversion, which with time reversal keeps every level twofold, so no band's spins are split.", "Coordinates of k are in the reciprocal axes of the conventional cell.", "The remaining notes are on the crystal's structure and ground state.", "In a crystal of molecules, the gap in r²SCAN+rVV10 was typically 35 to 45% narrower than by G₀W₀ in our tests."], "values": {"r²SCAN_gap_without_the_coupling_eV": 2.41, "r²SCAN_gap_with_the_coupling_eV": 2.41, "valence_top_at": "zone-boundary point k = (0, 0, 0.5)", "conduction_bottom_at": "Γ", "valence_spin_splitting_meV": 0, "valence_spin_splitting_coefficient_α_eV_Å": 0, "conduction_spin_splitting_meV": 0, "conduction_spin_splitting_coefficient_α_eV_Å": 0}, "structure": {"cell": {"a": 5.89, "b": 6.719, "c": 10.312, "alpha": 102.06, "beta": 97.59, "gamma": 100.3}, "sites": [["C", "2i", -0.0002, 0.168, 0.096], ["C", "2i", 0.1938, 0.9964, 0.9467], ["C", "2i", 0.2222, 0.2427, 0.6964], ["C", "2i", 0.2365, 0.0417, 0.6375], ["C", "2i", 0.3586, 0.8874, 0.2558], ["C", "2i", 0.373, 0.6886, 0.1925], ["C", "2i", 0.4167, 0.3791, 0.7832], ["C", "2i", 0.4469, 0.9746, 0.6596], ["C", "2i", 0.4693, 0.7644, 0.5947], ["H", "2i", 0.0016, 0.6981, 0.8249], ["H", "2i", 0.0624, 0.2982, 0.6759], ["H", "2i", 0.0841, 0.9337, 0.5743], ["H", "2i", 0.1956, 0.9392, 0.2406], ["H", "2i", 0.2233, 0.5847, 0.1238], ["H", "2i", 0.3082, 0.5067, 0.4716], ["H", "2i", 0.3505, 0.9932, 0.9025], ["H", "2i", 0.4502, 0.341, 0.1108], ["O", "2i", 0.2765, 0.645, 0.5182], ["O", "2i", 0.343, 0.2935, 0.3889], ["O", "2i", 0.3933, 0.5703, 0.8413], ["N", "2i", 0.1933, 0.164, 0.0423]], "relaxed_in": "r²SCAN+rVV10", "starting_structure": "a measured one from the Crystallography Open Database"}, "ground_state": {"method": "r²SCAN+rVV10", "program": "dft", "energy_above_hull_meV_per_atom": 201, "magnetic_order": "none"}, "notes_on_the_results": {"notes": ["Without the coupling, neither edge is a threefold level that lies clear of the other bands, so no split-off energy is given.", "The remaining notes are on the crystal's structure and ground state.", "Its volume ends 5% smaller than in the measured structure from which it began. The calculation leaves out thermal and zero-point expansion."]}, "run_times": {"this_property": ["r²SCAN single point, 2 runs (42 atoms): 7 s (24 k-points) and 16 s (120 k-points) on 16 vCPUs (AMD EPYC).", "r²SCAN single point with band energies, 2 runs (42 atoms, 24 k-points): 9 s (bands at 38 k-points) and 19 s (bands at 114 k-points) on 16 vCPUs (AMD EPYC).", "r²SCAN+SOC single point with band energies (42 atoms, 24 k-points, with a search for the band edges over many further k-points): 18 s on 16 vCPUs (AMD EPYC).", "Together these used 18 vCPU-minutes."]}}